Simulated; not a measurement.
{"formula": "SrHfO3", "space_group": "P4/mbm", "property": "Seebeck coefficient against doping and temperature", "of": {"carriers": "electrons"}, "method": {"name": "Boltzmann equation at a constant relaxation time, on HSE06's bands with spin–orbit coupling, as our own script fitted them to its levels and r²SCAN's", "program": "The DFT code and BoltzTraP2 26.3.1", "known_error": "In our only tests with gaps over 1 eV in r²SCAN, on three oxides and TiCoSb, whose gaps reach 2.2 eV, it fell short of all 14 measured coefficients, typically by a third."}, "notes": ["BoltzTraP2 interpolated the bands from 136 k-points that symmetry leaves distinct, and misses further points near the edges by about 2 meV.", "Each mass is that of one parabolic band with as many electrons and the same conductivity or Seebeck coefficient.", "The values without an axis are for grains of all orientations side by side.", "While one sign of carrier conducts, the coefficient depends on how the relaxation time changes with energy, and not on its length. The second set of values has scattering in proportion to the density of states, which in doped crystals missed measurements by more, nearly always falling short, and sometimes had the wrong sign.", "Doping only moves the Fermi level in the static crystal's bands, which is crude at 10²¹ per cm³. Phonon drag and polarons are left out, and whether the crystal can be so doped or so heated isn't calculated.", "The remaining notes are on the crystal's structure and ground state.", "The gap in r²SCAN is typically 20 to 30% too narrow, by our tests."], "caution": "The crystal's structure or ground state is in some doubt; see the notes after the results.", "structure": {"cell": {"a": 5.748, "c": 4.152}, "sites": [["Sr", "2c", 0, 0.5, 0.5], ["Hf", "2a", 0, 0, 0], ["O", "2b", 0, 0, 0.5], ["O", "4g", 0.1983, 0.6983, 0]], "relaxed_in": "r²SCAN", "starting_structure": "a calculated one from the Materials Project"}, "values": {"net_doping_per_cm3": [1e+18, 1e+19, 1e+20, 1e+21], "seebeck_coefficient_microvolt_per_K": {"300 K": [-425, -236, -102, -32], "600 K": [-546, -351, -180, -62], "900 K": [-617, -420, -235, -91]}, "seebeck_coefficient_with_scattering_by_density_of_states_microvolt_per_K": {"300 K": [-358, -172, -48, -17], "600 K": [-462, -268, -109, -34], "900 K": [-530, -335, -159, -50]}, "seebeck_coefficient_by_axis_microvolt_per_K": {"a": {"300 K": [-421, -232, -102, -33], "600 K": [-546, -351, -182, -65], "900 K": [-620, -423, -238, -94]}, "c": {"300 K": [-428, -239, -102, -31], "600 K": [-546, -351, -178, -60], "900 K": [-615, -418, -232, -87]}}, "conductivity_over_relaxation_time_1e18_per_ohm_m_s": {"300 K": [0.051, 0.5, 4.8, 46], "600 K": [0.049, 0.49, 4.8, 46], "900 K": [0.048, 0.48, 4.7, 45]}, "conductivity_over_relaxation_time_by_axis_1e18_per_ohm_m_s": {"a": {"300 K": [0.038, 0.37, 3.4, 35], "600 K": [0.035, 0.35, 3.4, 35], "900 K": [0.035, 0.35, 3.4, 34]}, "c": {"300 K": [0.078, 0.78, 7.6, 69], "600 K": [0.076, 0.76, 7.5, 68], "900 K": [0.074, 0.74, 7.3, 67]}}, "fermi_level_above_the_conduction_band_bottom_eV": {"300 K": [-0.06, 0.01, 0.12, 0.41], "600 K": [-0.18, -0.06, 0.09, 0.4], "900 K": [-0.33, -0.15, 0.05, 0.39]}, "conductivity_mass_in_electron_masses": {"300 K": [0.55, 0.56, 0.59, 0.61], "600 K": [0.58, 0.58, 0.59, 0.61], "900 K": [0.59, 0.59, 0.59, 0.62]}, "seebeck_mass_in_electron_masses": {"300 K": [0.59, 0.6, 0.8, 1.1], "600 K": [0.75, 0.77, 0.87, 1.1], "900 K": [0.87, 0.88, 0.93, 1.1]}, "highest_power_factor_over_relaxation_time_1e10_W_per_m_K2_s": {"300 K": 5.8, "600 K": 19, "900 K": 38}, "doping_at_that_power_factor_per_cm3": {"300 K": 2e+20, "600 K": 4e+20, "900 K": 7e+20}, "seebeck_coefficient_at_that_power_factor_microvolt_per_K": {"300 K": -71, "600 K": -102, "900 K": -112}, "with_a_coefficient_of_at_least_100_microvolt_per_K": {"highest_power_factor_over_relaxation_time_1e10_W_per_m_K2_s": {"300 K": 5.0}, "doping_at_that_power_factor_per_cm3": {"300 K": 1e+20}, "seebeck_coefficient_at_that_power_factor_microvolt_per_K": {"300 K": -101}}, "gap_of_these_bands_eV": 5.24}, "ground_state": {"method": "r²SCAN", "program": "dft", "energy_above_hull_meV_per_atom": 13, "magnetic_order": "none"}, "notes_on_the_results": {"notes": ["The bands are r²SCAN's, corrected by a fit to HSE06's own levels at 39 k-points. Near the edges the fit misses a point that is left out of it by about 4 meV, on average.", "The bands have a gap of 5.24 eV, against a gap of 4.22 eV in r²SCAN with spin–orbit coupling.", "Within 0.3 eV of their bottom, the conduction bands have minima at Γ (one valley) and at Γ (one valley, 0.13 eV higher).", "The highest power factor is sought among the dopings of 10¹⁷ to 10²¹ per cm³ that give the coefficient the carriers' own sign, and leave the Fermi level within 0.5 eV of the gap. At 300 K its coefficient is under 100 μV/K in size, so the carriers' own conduction of heat would leave a poor thermoelectric.", "The remaining notes are on the crystal's structure and ground state.", "The crystal lies 13 meV per atom above another structure of this formula, one from the Materials Project in space group Pnma."]}, "run_times": {"this_property": ["r²SCAN+SOC single point with band energies, 3 runs (10 atoms, 72 k-points): from 10 s (bands at 42 k-points) to 31 s (bands at 96 k-points) on 16 vCPUs (Intel Xeon), summing to 51 s.", "r²SCAN+SOC single point with band energies, 2 runs (10 atoms, 72 k-points): 17 s (bands at 11 k-points) and 30 s (bands at 9 k-points) on 4 vCPUs (Intel Xeon).", "Gaussian-process model of a hybrid's correction to the bands, 3 runs: 1 to 2 s each on 4 vCPUs (AMD EPYC), summing to 4 s.", "HSE06+SOC single point with band energies, 2 runs (10 atoms, 36 k-points, light settings): 44 s (bands at 12 k-points) and 70 s (bands at 18 k-points) on 16 vCPUs (Intel Xeon).", "BoltzTraP2, band interpolation and Boltzmann transport (10 atoms, 11 bands, 136 irreducible k-points): 7 s on 4 vCPUs (AMD EPYC).", "BoltzTraP2, band interpolation and search for valleys (10 atoms, 11 bands, 136 irreducible k-points): 3 s on 4 vCPUs (AMD EPYC).", "Together these used 48 vCPU-minutes."]}}